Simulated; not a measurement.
{"formula": "C24H28Ni2", "space_group": "P-1", "property": "electric field gradients and quadrupole couplings", "method": {"name": "r²SCAN+rVV10", "program": "our DFT code", "known_error": "In our tests on 74 crystals, none a known magnet or with a U, 83 quadrupole couplings lay typically 10% from the measured ones, but small ones can be far off, and in four salts with nearly degenerate d orbitals Fe's Mössbauer splittings were mostly 1.6 to 3 times too large."}, "notes": ["The gradients are for atoms at rest. Vzz is the tensor's principal value of largest size. A coupling is the size of eQVzz/h, for the isotope's tabulated quadrupole moment Q (Stone, IAEA, INDC(NDS)-0833, 2021). A site's number counts its element's sites in the structure's order.", "The gradient at Ni is less sure than the known error says. In our repeats of gradients over 0.3 × 10²¹ V/m² that passed our other checks, our DFT code's and VASP's sizes differed by over a quarter at 17 of 48 sites of Ni and 12 of 44 of Ir, against 4% of all others.", "The gradients are those of the magnetic state, whose order, uneven filling of the orbitals or slight distortion can give a site a gradient or an asymmetry that the structure's symmetry forbids. Where it makes a site's atoms differ, the largest is given. An NQR line leaves out the hyperfine field of that order, which would split it.", "Our tests had no ²H. Where water or a CH₃, NH₃ or NH₄ group turns, a measured coupling is an average, and can be far smaller.", "The remaining notes are on the crystal's structure and ground state.", "Without a U, the gap in r²SCAN+rVV10 of a compound with moments on an open d shell can be several times too narrow.", "r²SCAN+rVV10 can choose the wrong magnetic order, or give one to a crystal that really has none."], "caution": "The crystal's structure or ground state is in some doubt; see the notes after the results.", "structure": {"cell": {"a": 7.305, "b": 8.071, "c": 9.721, "alpha": 68.12, "beta": 90.02, "gamma": 62.66}, "sites": [["Ni", "2i", 0.1534, 0.0758, 0.2978], ["C", "2i", 0.0226, 0.8781, 0.3747], ["C", "2i", 0.057, 0.8918, 0.5134], ["C", "2i", 0.0987, 0.687, 0.3503], ["C", "2i", 0.1198, 0.9148, 0.7363], ["C", "2i", 0.1617, 0.7724, 0.6685], ["C", "2i", 0.2513, 0.294, 0.1698], ["C", "2i", 0.2195, 0.8582, 0.8926], ["C", "2i", 0.2443, 0.1866, 0.0842], ["C", "2i", 0.3094, 0.5469, 0.743], ["C", "2i", 0.3977, 0.1469, 0.309], ["C", "2i", 0.3901, 0.9741, 0.1684], ["C", "2i", 0.4842, 0.949, 0.3076], ["H", "2i", 0.0127, 0.3713, 0.6299], ["H", "2i", 0.1213, 0.7139, 0.2343], ["H", "2i", 0.1581, 0.4573, 0.1366], ["H", "2i", 0.1186, 0.9677, 0.9365], ["H", "2i", 0.1473, 0.2537, 0.9735], ["H", "2i", 0.2496, 0.5649, 0.4266], ["H", "2i", 0.2527, 0.4631, 0.7062], ["H", "2i", 0.2505, 0.7055, 0.9707], ["H", "2i", 0.3307, 0.4868, 0.8662], ["H", "2i", 0.3696, 0.8574, 0.8938], ["H", "2i", 0.4444, 0.1792, 0.397], ["H", "2i", 0.4656, 0.5086, 0.7157], ["H", "2i", 0.4215, 0.8538, 0.1329], ["H", "2i", 0.3945, 0.1939, 0.6052]], "relaxed_in": "r²SCAN+rVV10", "starting_structure": "a measured one from the Crystallography Open Database"}, "values": {"sites": {"Ni": {"Vzz_1e21_V_per_m2": 8.57, "asymmetry": 0.66, "isotope": "61Ni", "quadrupole_coupling_size_MHz": 33.6, "highest_NQR_line_MHz": 18.0}, "C1": {"Vzz_1e21_V_per_m2": 1.11, "asymmetry": 0.19}, "C2": {"Vzz_1e21_V_per_m2": 2.67, "asymmetry": 0.12}, "C3": {"Vzz_1e21_V_per_m2": 0.53, "asymmetry": 0.28}, "C4": {"Vzz_1e21_V_per_m2": 2.09, "asymmetry": 0.07}, "C5": {"Vzz_1e21_V_per_m2": 1.23, "asymmetry": 0.17}, "C6": {"Vzz_1e21_V_per_m2": 1.76, "asymmetry": 0.07}, "C7": {"Vzz_1e21_V_per_m2": 0.75, "asymmetry": 0.44}, "C8": {"Vzz_1e21_V_per_m2": 1.95, "asymmetry": 0.05}, "C9": {"Vzz_1e21_V_per_m2": 0.56, "asymmetry": 0.61}, "C10": {"Vzz_1e21_V_per_m2": 1.92, "asymmetry": 0.24}, "C11": {"Vzz_1e21_V_per_m2": 1.99, "asymmetry": 0.18}, "C12": {"Vzz_1e21_V_per_m2": 1.78, "asymmetry": 0.08}, "H1": {"Vzz_1e21_V_per_m2": 2.76, "asymmetry": 0.02, "Vzz_axis": "towards a neighbouring C", "isotope": "2H", "quadrupole_coupling_size_MHz": 0.191, "highest_NQR_line_MHz": 0.144}, "H2": {"Vzz_1e21_V_per_m2": 2.81, "asymmetry": 0.03, "Vzz_axis": "towards a neighbouring C", "isotope": "2H", "quadrupole_coupling_size_MHz": 0.194, "highest_NQR_line_MHz": 0.147}, "H3": {"Vzz_1e21_V_per_m2": 3.05, "asymmetry": 0.06, "Vzz_axis": "towards a neighbouring C", "isotope": "2H", "quadrupole_coupling_size_MHz": 0.211, "highest_NQR_line_MHz": 0.162}, "H4": {"Vzz_1e21_V_per_m2": 2.84, "asymmetry": 0.03, "Vzz_axis": "towards a neighbouring C", "isotope": "2H", "quadrupole_coupling_size_MHz": 0.196, "highest_NQR_line_MHz": 0.149}, "H5": {"Vzz_1e21_V_per_m2": 3.02, "asymmetry": 0.06, "Vzz_axis": "towards a neighbouring C", "isotope": "2H", "quadrupole_coupling_size_MHz": 0.209, "highest_NQR_line_MHz": 0.16}, "H6": {"Vzz_1e21_V_per_m2": 2.81, "asymmetry": 0.02, "Vzz_axis": "towards a neighbouring C", "isotope": "2H", "quadrupole_coupling_size_MHz": 0.194, "highest_NQR_line_MHz": 0.147}, "H7": {"Vzz_1e21_V_per_m2": 2.82, "asymmetry": 0.03, "Vzz_axis": "towards a neighbouring C", "isotope": "2H", "quadrupole_coupling_size_MHz": 0.195, "highest_NQR_line_MHz": 0.148}, "H8": {"Vzz_1e21_V_per_m2": 2.81, "asymmetry": 0.03, "Vzz_axis": "towards a neighbouring C", "isotope": "2H", "quadrupole_coupling_size_MHz": 0.194, "highest_NQR_line_MHz": 0.147}, "H9": {"Vzz_1e21_V_per_m2": 2.78, "asymmetry": 0.04, "Vzz_axis": "towards a neighbouring C", "isotope": "2H", "quadrupole_coupling_size_MHz": 0.192, "highest_NQR_line_MHz": 0.146}, "H10": {"Vzz_1e21_V_per_m2": 2.74, "asymmetry": 0.03, "Vzz_axis": "along a (towards a neighbouring C)", "isotope": "2H", "quadrupole_coupling_size_MHz": 0.189, "highest_NQR_line_MHz": 0.144}, "H11": {"Vzz_1e21_V_per_m2": 3.02, "asymmetry": 0.06, "Vzz_axis": "towards a neighbouring C", "isotope": "2H", "quadrupole_coupling_size_MHz": 0.209, "highest_NQR_line_MHz": 0.16}, "H12": {"Vzz_1e21_V_per_m2": 2.75, "asymmetry": 0.03, "Vzz_axis": "towards a neighbouring C", "isotope": "2H", "quadrupole_coupling_size_MHz": 0.19, "highest_NQR_line_MHz": 0.144}, "H13": {"Vzz_1e21_V_per_m2": 3.03, "asymmetry": 0.07, "Vzz_axis": "towards a neighbouring C", "isotope": "2H", "quadrupole_coupling_size_MHz": 0.209, "highest_NQR_line_MHz": 0.161}, "H14": {"Vzz_1e21_V_per_m2": 3.03, "asymmetry": 0.07, "Vzz_axis": "towards a neighbouring C", "isotope": "2H", "quadrupole_coupling_size_MHz": 0.209, "highest_NQR_line_MHz": 0.16}}}, "ground_state": {"method": "r²SCAN+rVV10", "program": "our DFT code", "energy_above_hull_meV_per_atom": 170, "magnetic_order": "antiferromagnetic"}, "notes_on_the_results": {"notes": ["The remaining notes are on the crystal's structure and ground state.", "Its volume ends 6% smaller than in the measured structure from which it began. The calculation leaves out thermal and zero-point expansion.", "Against the structure on which the magnetic orders were first compared, the lowest one's relaxation strains the crystal by up to 2.0% and shifts atoms by up to 0.14 Å."]}, "run_times": {"this_property": ["Our DFT code, r²SCAN+rVV10 single point with electric field gradients (54 atoms, 100 k-points, spin-polarised): 2.4 min on 16 vCPUs (AMD EPYC)."]}}